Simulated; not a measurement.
{"formula": "FrGdMo2O8", "space_group": "P2/c", "property": "electric field gradients and quadrupole couplings", "method": {"name": "r²SCAN+U (U = 2.7 eV on Mo)", "program": "dft", "known_error": "In our tests on 74 crystals, none a known magnet or with a U, 83 quadrupole couplings lay typically 10% from the measured ones, but small ones can be far off, and in four salts with nearly degenerate d orbitals Fe's Mössbauer splittings were mostly 1.6 to 3 times too large."}, "notes": ["The gradients are for atoms at rest. Vzz is the tensor's principal value of largest size. A coupling is the size of eQVzz/h, for the isotope's tabulated quadrupole moment Q (Stone, IAEA, INDC(NDS)-0833, 2021). A site's number counts its element's sites in the structure's order.", "Spin–orbit coupling is left out, which can move the gradients at and beside Gd. In our tests it moved some heavy elements' by next to nothing, and Bi's in Bi₂Se₃ by over half.", "The gradient at Gd is less sure than the known error says: in our tests on three metals, Gd's was 0.4 to 1.6 times the measured one.", "We haven't compared a gradient at Fr with measurement, so the known error doesn't cover it.", "The gradients are those of the magnetic state, whose order, uneven filling of the orbitals or slight distortion can give a site a gradient or an asymmetry that the structure's symmetry forbids. Where it makes a site's atoms differ, the largest is given. An NQR line leaves out the hyperfine field of that order, which would split it.", "The remaining notes are on the crystal's structure and ground state.", "Nearly all the compounds of Fr from which the hull is built are copies of like elements' compounds, so a missing competing phase is likelier than usual.", "In our tests on oxides, the gap in r²SCAN with a U missed measured ones by 0.5 eV on average, and was about as often too wide as too narrow.", "r²SCAN+U can choose the wrong magnetic order, or give one to a crystal that really has none."], "caution": "Some of these results are doubtful; see the notes after them.", "structure": {"cell": {"a": 9.801, "b": 5.079, "c": 8.128, "beta": 92.39}, "sites": [["Fr", "2e", 0, 0.0503, 0.25], ["Gd", "2f", 0.5, 0.9989, 0.25], ["Mo", "4g", 0.3072, 0.4779, 0.4901], ["O", "4g", 0.145, 0.3912, 0.9799], ["O", "4g", 0.3174, 0.2622, 0.3186], ["O", "4g", 0.3173, 0.2662, 0.6643], ["O", "4g", 0.4323, 0.2528, 0.9967]], "relaxed_in": "r²SCAN+U (U = 2.7 eV on Mo)", "starting_structure": "a guess, made by putting other elements into another crystal's structure, with its cell estimated from like compounds, by learned potentials and a fit to DFT's volumes"}, "values": {"sites": {"Fr": {"Vzz_1e21_V_per_m2": 16.2, "asymmetry": 0.44}, "Gd": {"Vzz_1e21_V_per_m2": -13.5, "asymmetry": 0.06, "isotope": "155Gd", "quadrupole_coupling_size_MHz": 415, "highest_NQR_line_MHz": 207}, "Mo": {"Vzz_1e21_V_per_m2": -7.49, "asymmetry": 0.42, "isotope": "95Mo", "quadrupole_coupling_size_MHz": 3.99, "highest_NQR_line_MHz": 1.16}, "O1": {"Vzz_1e21_V_per_m2": 0.88, "asymmetry": 0.44, "Vzz_axis": "at 17° to its shortest bond (to Mo)", "isotope": "17O", "quadrupole_coupling_size_MHz": 0.544, "highest_NQR_line_MHz": 0.158}, "O2": {"Vzz_1e21_V_per_m2": 2.92, "asymmetry": 0.73, "Vzz_axis": "towards a neighbouring Mo", "isotope": "17O", "quadrupole_coupling_size_MHz": 1.81, "highest_NQR_line_MHz": 0.501}, "O3": {"Vzz_1e21_V_per_m2": 2.87, "asymmetry": 0.74, "Vzz_axis": "towards a neighbouring Mo", "isotope": "17O", "quadrupole_coupling_size_MHz": 1.78, "highest_NQR_line_MHz": 0.491}, "O4": {"Vzz_1e21_V_per_m2": 3.1, "asymmetry": 0.82, "Vzz_axis": "towards a neighbouring Mo", "isotope": "17O", "quadrupole_coupling_size_MHz": 1.92, "highest_NQR_line_MHz": 0.524}}}, "ground_state": {"method": "r²SCAN+U", "program": "dft", "energy_above_hull_meV_per_atom": 0, "magnetic_order": "antiferromagnetic", "kind_of_order_is_decided_in_this_method": false}, "notes_on_the_results": {"notes": ["By Löwdin's projections, O2's p orbital along the axis of Vzz holds 1.54 electrons, and the two across it 1.66 each on average; O3's p orbital along the axis of Vzz holds 1.54 electrons, and the two across it 1.66 each on average; O4's p orbital along the axis of Vzz holds 1.56 electrons, and the two across it 1.68 each on average. These counts move charge from anions to cations, so they compare only between sites with like neighbours, and to about 0.03 electron. In our tests an imbalance of under 0.2 electron followed the gradient poorly.", "Where the asymmetry is near 1, Vzz's sign and axis say little.", "The remaining notes are on the crystal's structure and ground state.", "The magnetic order is undecided, since the lowest states are too close to rank with confidence."]}, "run_times": {"this_property": ["r²SCAN+U single point with electric field gradients (24 atoms, 96 k-points, spin-polarised): 2.2 min on 16 vCPUs (Intel Xeon).", "r²SCAN+U single point (24 atoms, 96 k-points, spin-polarised): 2.8 min on 16 vCPUs (Intel Xeon).", "Together these used 80 vCPU-minutes."]}}